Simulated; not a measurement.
{"formula": "Cu2ZnSiS4", "space_group": "Pmn2_1", "property": "point defect", "of": {"defect": "Zn on Si's site"}, "method": {"name": "r²SCAN supercell at one k-point, searched from several starting structures in PBEsol, corrected for its size, and set against HSE06's band edges", "program": "VASP 6.6.1, with our DFT code for the band edges and the permittivity, and pydefect 0.10.1 for the correction", "known_error": "This sort of defect wasn't checked systematically, but donors' levels deeper than 0.1 eV were 0.4 eV from measured ones on average, and anion vacancies' 0.6 eV; formation energies were 0.5 eV off for Schottky and Frenkel pairs, nearly all in halides, and a like calculation of neutral oxygen vacancies was 0.8 eV off."}, "notes": ["Charges from +2 to −2 were calculated, in a supercell of 64 atoms whose images lie 11.5 Å apart. There, at one mean-value k-point, away from Γ, VASP relaxed 14 defect structures with PBEsol, and then, with r²SCAN, the best at each charge that the defect held. A relaxation stops, often at its first step in the second functional, once it is predicted to gain under 4 meV more in the first or 8 meV in the second, and that gain is counted. One that runs out of steps may have up to 50 meV left. The size correction (after Kumagai and Oba) uses a static permittivity of 8.2 to 9.2 by axis.", "The remaining notes are on the crystal's structure and ground state.", "r²SCAN puts Cu's and Ag's filled d levels too high, so such a compound's gap is typically 0.6 to 1.1 eV too narrow, and can close."], "caution": "Some of these results are doubtful; see the notes after them.", "structure": {"cell": {"a": 7.311, "b": 6.41, "c": 6.116}, "sites": [["Cu", "4b", 0.248, 0.1717, 0], ["Zn", "2a", 0, 0.3483, 0.4908], ["Si", "2a", 0, 0.6702, 0.9897], ["S", "2a", 0, 0.3553, 0.8738], ["S", "2a", 0, 0.6804, 0.3405], ["S", "4b", 0.2371, 0.8341, 0.8712]], "relaxed_in": "r²SCAN", "starting_structure": "a measured one from the Crystallography Open Database"}, "values": {"host_band_gap_eV": 2.67, "stable_charges": [0, -1, -2], "transition_levels": [{"charges": "0/-1", "above_valence_band_eV": 0.18, "below_conduction_band_eV": 2.49, "kind": "probably a shallow acceptor"}, {"charges": "-1/-2", "above_valence_band_eV": 0.6, "below_conduction_band_eV": 2.07}], "formation_energy_with_fermi_level_at_valence_band_top_eV": {"0": 2.58, "-1": 2.76, "-2": 3.36}, "formation_energy_with_fermi_level_in_mid_gap_eV": 0.69, "growth_for_these_energies": {"favours_the_defect": "most", "chemical_potentials_from_elements_at_0_K_eV": {"Zn": -1.48, "Si": -1.31}, "in_equilibrium_with": ["solid ZnS from the Materials Project", "solid Cu₃SiS₄ from Alexandria"]}, "opposite_growth": {"chemical_potentials_from_elements_at_0_K_eV": {"Zn": -1.08, "Si": -0.28}, "in_equilibrium_with": ["solid Cu₄Si from our own calculations", "solid SiS₂ from the Materials Project", "solid Cu₅Si₂S₇ (structure by analogy)"], "adds_to_formation_energy_eV": 0.63}, "unpaired_electrons": {"0": 0, "-1": 1, "-2": 0}}, "ground_state": {"method": "r²SCAN", "program": "our DFT code", "energy_above_hull_meV_per_atom": 0, "magnetic_order": "none"}, "notes_on_the_results": {"notes": ["Aligned by the mean electrostatic potential, HSE06's valence-band top lies 0.72 eV below r²SCAN's, and its conduction-band bottom 0.14 eV above r²SCAN's, whose gap is 1.80 eV with the supercell's settings. Unless it is said below, a deep level stays put while those edges move, so its depth changes by that edge's shift.", "At a charge of 0 and −1 the hole has a wide orbital made of the band's own states, so that hole's energy is counted from the valence-band top, and moves with it from r²SCAN to HSE06.", "At a charge of −2, it has 4 S at 2.30 Å, where Si had 4 S at 2.15 Å. At a charge of −1, with one unpaired electron, it has 4 S at 2.29 Å, where Si had 4 S at 2.15 Å. At a charge of 0, it has 4 S at 2.29 Å, where Si had 4 S at 2.15 Å.", "The following capture's numbers are only for information, and aren't settled, since a carrier has a wide orbital, which so small a cell confines. At a charge of −1 the defect can capture an electron from the conduction-band bottom, which frees 2.07 eV. The atoms then move, by 0.4 amu^½ Å in mass-weighted distance, and give 0.06 eV to phonons, so the emission peaks at 2.01 eV. Of that relaxation, 0.05 eV is the correction for the cell's size, mostly for the ions' polarisation beyond it. The motion and its forces are only those within the cell. They relax too little within the cell for the phonons' energy to be told from noise, but by a classical estimate the band is 0.13 eV wide at half its height at 300 K. As it came, that energy is 34 meV, for a Huang–Rhys factor of 1.8, which is only for information. The two states' parabolas cross 16.1 eV up, which is the classical barrier to capture without light. Any error in HSE06's gap passes into these energies.", "With the Fermi level at the valence-band top, the formation energy is 2.78 eV at a charge of +1. By these runs that charge is never stable, and in a larger cell the defect may not keep it.", "With the Fermi level less than 0.99 eV below the conduction-band bottom its energy is below zero, so it would form until it had pushed the Fermi level back.", "The level (0/−1) is probably shallow, since nearly all of its depth is the correction for the cell's size. Only the nearest neighbours are listed, so longer bonds may be left out. HSE06 often makes so wide a gap too narrow, by a few tenths of an eV or, in the widest, by over 2 eV, so levels may lie further from one edge or both than is given, and one just inside the true gap may be missed. The edges' error also passes into the formation energies of charged states, and of those with a shallow or localised carrier.", "Another form of this crystal is 2 meV per atom lower, so this one may be unstable to a distortion that this supercell can't hold."]}, "run_times": {"this_property": ["Our DFT code, r²SCAN single point (16 atoms, 36 k-points): 14 s on 4 vCPUs (AMD EPYC).", "Our DFT code, HSE06 single point with band energies (16 atoms, 36 k-points, bands at 1 k-point): 91 s on 16 vCPUs (AMD EPYC).", "Our DFT code, r²SCAN single point with band energies (16 atoms, 64 k-points, bands at 4 k-points): 20 s on 4 vCPUs (AMD EPYC).", "Our DFT code, r²SCAN DFPT Γ-point phonons, permittivity and Born charges with their ground state (16 atoms, 54 k-points, 54-point k-mesh for the density and further k-points of its own for the field's response): 68 s on 16 vCPUs (AMD EPYC).", "pydefect, finite-size charge corrections, 16 runs: 1 to 3 s each on 4 vCPUs, summing to 32 s.", "Its runs, timed or not, include those on the perfect crystal, and any on an element, but not those behind its hull of competing phases."]}}